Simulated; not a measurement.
{"material": "amorphous In₇₃Ga₁₈Zn₉ oxide", "family": "amorphous oxide semiconductors", "design": {"base": "In", "second": "Ga", "second_percent": 18, "third": "Zn", "third_percent": 9, "fourth": null, "fourth_percent": 0}, "nominal_atomic_percent": {"Ga": 7.33, "In": 29.74, "O": 59.27, "Zn": 3.67}, "method": "One cell of this glass, which learned potentials quenched from the melt and DFT then relaxed. One cell's values scatter about the glass's. Springs kept the hot anions from pairing. So fast a quench leaves more disorder than a real glass has, and the composition may really crystallise or unmix. VASP then calculated the cells in r²SCAN+rVV10 at one k-point, without spin. A cell counts as relaxed if no force is over 0.15 eV/Å. A learned potential proposes how the ions follow a strain or a field, and directions in which it slides are pinned. That can leave one cell's modulus a fifth too high. The moduli are Voigt's averages, an upper bound. Neighbours are counted within 1.32 times the cation's usual distance to its three nearest anions, and their means are over the cations. The mean bond length averages each kind of bond's median. The formation energy is from the elements' crystals and molecules, whose runs had their own cutoff and k-meshes, with no correction. The electrons' responses are plain r²SCAN's. The spectrum is of independent electrons on a finer mesh, with the empty bands raised by HSE06's shift. Tauc's line is fitted where α is 30,000 to 200,000 per cm, and no gap is given where it ends well below the cells' lowest transitions. The index is at 633 nm, from ε∞ in a finite field, with that spectrum's dispersion.", "check_against_measurements": {"summary": "Against measurements on dense films and bulk glasses of oxides and oxynitrides, this method's mean error, and its root-mean-square error in a change, were: density 1% low and 5% (45 cases); Young's modulus 18% low and 21% (29 cases); index 1% high and 3% (34 cases); dielectric constant κ 3% low and 37% (76 cases); Tauc gap 13% low and 23% (31 cases, and 1 with no value). Over amorphous materials of all sorts, they were 1% high and 2% for 50 bond lengths, and 1% high and 13% for 53 coordination numbers. No formation energy or thermal conductivity was compared.", "properties": {"density": {"bar": "met", "least_change_taken_as_resolved": "12%"}, "Young's modulus": {"bar": "missed, with an error in a change of 21% (23% among films), against a bar of 11% and 64% for predicting no change", "least_change_taken_as_resolved": "26%"}, "refractive index": {"bar": "missed, with an error in a change of 4.1% among films, against a bar of 3.5% and 19% for predicting no change", "least_change_taken_as_resolved": "7%"}, "dielectric constant κ": {"bar": "missed, with an error in a change of 37% (45% among films), against a bar of 15% and 90% for predicting no change", "least_change_taken_as_resolved": "57%"}, "mean bond length": {"bar": "missed, with an error in a change of 2.7% among films, against a bar of 2% and 22% for predicting no change", "least_change_taken_as_resolved": "4%"}, "mean coordination number": {"bar": "missed, with an error in a change of 13% (15% among films), against a bar of 10% and 69% for predicting no change", "least_change_taken_as_resolved": "17%"}}}, "atoms_in_the_cell": {"Ga": 7, "In": 29, "O": 57, "Zn": 3}, "density_g_per_cm3": 6.551, "youngs_modulus_gpa": 109.071, "mean_coordination": 5.308, "mean_bond_length_angstrom": 2.103, "formation_energy_ev_per_atom": -1.787, "bulk_modulus_gpa": 96.011, "shear_modulus_gpa": 41.609, "failures": [], "structure_from_the_learned_potential": {"cubic_cell_side_angstrom": 10.81, "positions_angstrom": {"Ga": [[3.336, 1.376, 7.502], [10.699, 7.968, 1.224], [0.788, 5.886, 3.327], [10.025, 10.328, 3.402], [5.323, 1.601, 9.847], [2.142, 2.092, 10.408], [9.281, 9.358, 6.271]], "In": [[9.393, 5.68, 6.13], [6.047, 3.902, 7.034], [2.439, 9.257, 3.011], [4.677, 1.182, 4.3], [9.933, 1.405, 0.303], [7.712, 1.043, 5.108], [8.324, 1.376, 8.462], [4.856, 4.08, 1.086], [4.846, 9.899, 1.132], [1.766, 6.565, 8.371], [2.071, 2.063, 2.623], [10.769, 4.521, 0.565], [5.591, 7.029, 9.551], [9.289, 7.496, 8.877], [0.319, 3.547, 7.821], [4.457, 6.58, 3.506], [7.548, 4.232, 9.952], [10.243, 3.231, 3.827], [3.86, 9.28, 6.677], [6.559, 4.077, 4.082], [2.917, 6.912, 0.53], [6.417, 7.034, 6.282], [8.199, 9.389, 0.539], [2.828, 3.98, 5.554], [1.201, 7.989, 5.5], [0.94, 9.788, 9.202], [1.341, 0.506, 5.646], [8.038, 6.082, 1.672], [7.231, 1.606, 1.983]], "O": [[4.601, 4.983, 4.985], [3.532, 1.397, 9.355], [9.005, 0.211, 1.94], [8.244, 2.842, 0.599], [2.653, 7.577, 6.841], [6.504, 5.817, 2.994], [10.509, 8.879, 7.719], [1.781, 7.962, 9.906], [10.084, 3.712, 5.936], [10.441, 5.926, 8.036], [3.802, 8.219, 1.898], [2.23, 10.464, 7.62], [5.479, 8.055, 4.68], [3.614, 5.97, 9.579], [6.578, 8.95, 1.751], [5.516, 8.44, 7.547], [9.868, 5.006, 2.592], [2.591, 9.7, 4.987], [8.443, 7.68, 6.655], [3.66, 5.503, 1.875], [7.688, 3.331, 8.123], [8.732, 0.099, 10.016], [0.93, 6.41, 1.379], [5.384, 3.432, 9.967], [3.46, 0.22, 2.507], [6.192, 5.762, 8.019], [4.426, 0.453, 6.304], [6.273, 0.744, 8.542], [9.153, 5.592, 10.582], [10.024, 2.461, 9.171], [10.806, 9.7, 5.185], [1.522, 3.793, 9.817], [1.667, 2.131, 6.885], [7.473, 8.224, 9.615], [10.615, 6.649, 4.763], [8.728, 0.308, 6.73], [0.302, 2.7, 1.554], [1.977, 4.808, 7.28], [1.412, 4.189, 3.842], [1.058, 0.602, 10.554], [5.608, 2.887, 2.625], [6.402, 5.643, 0.25], [5.888, 0.781, 0.565], [4.79, 8.922, 10.099], [6.368, 0.311, 3.607], [8.276, 2.549, 3.715], [6.18, 2.467, 5.463], [0.288, 1.152, 3.853], [4.102, 3.181, 7.329], [3.164, 2.678, 1.003], [10.169, 8.704, 10.455], [9.013, 7.858, 1.915], [7.395, 5.192, 5.696], [8.47, 9.798, 4.464], [0.484, 9.322, 2.374], [2.885, 2.095, 4.529], [2.228, 7.115, 3.802]], "Zn": [[6.2, 9.692, 8.879], [6.803, 9.106, 3.632], [3.448, 4.204, 8.836]]}}, "structure_relaxed_by_dft": {"cubic_cell_side_angstrom": 10.768, "positions_angstrom": {"Ga": [[3.333, 1.353, 7.469], [10.668, 7.945, 1.182], [0.764, 5.874, 3.313], [9.979, 10.266, 3.38], [5.308, 1.59, 9.801], [2.117, 2.09, 10.369], [9.243, 9.294, 6.237]], "In": [[9.348, 5.644, 6.109], [6.042, 3.857, 7.026], [2.424, 9.228, 3.001], [4.658, 1.18, 4.273], [9.902, 1.382, 0.299], [7.675, 1.019, 5.08], [8.313, 1.381, 8.417], [4.822, 4.071, 1.073], [4.823, 9.868, 1.132], [1.779, 6.536, 8.344], [2.058, 2.065, 2.618], [10.688, 4.504, 0.556], [5.557, 7.027, 9.52], [9.248, 7.432, 8.851], [0.317, 3.552, 7.792], [4.419, 6.572, 3.503], [7.496, 4.266, 9.897], [10.2, 3.215, 3.805], [3.886, 9.227, 6.602], [6.53, 4.071, 4.067], [2.895, 6.869, 0.551], [6.375, 6.976, 6.269], [8.151, 9.358, 0.54], [2.824, 3.974, 5.53], [1.191, 7.96, 5.517], [0.948, 9.743, 9.15], [1.316, 0.516, 5.627], [7.981, 6.101, 1.684], [7.216, 1.623, 1.965]], "O": [[4.592, 4.99, 4.989], [3.513, 1.386, 9.327], [8.959, 0.212, 1.925], [8.232, 2.873, 0.578], [2.684, 7.527, 6.813], [6.473, 5.851, 3.037], [10.519, 8.777, 7.648], [1.762, 7.92, 9.891], [10.052, 3.682, 5.903], [10.402, 5.857, 8.011], [3.795, 8.182, 1.9], [2.232, 10.403, 7.581], [5.403, 8.058, 4.71], [3.618, 5.945, 9.563], [6.537, 8.866, 1.736], [5.503, 8.382, 7.542], [9.796, 4.996, 2.584], [2.575, 9.684, 4.97], [8.389, 7.633, 6.646], [3.623, 5.467, 1.898], [7.718, 3.337, 8.084], [8.658, 0.107, 9.977], [0.916, 6.371, 1.366], [5.367, 3.426, 9.904], [3.451, 0.231, 2.494], [6.211, 5.712, 8.041], [4.451, 0.44, 6.272], [6.26, 0.767, 8.468], [9.105, 5.624, 10.524], [10.045, 2.39, 9.126], [10.762, 9.659, 5.137], [1.515, 3.806, 9.784], [1.653, 2.121, 6.88], [7.439, 8.19, 9.585], [10.556, 6.632, 4.759], [8.727, 0.302, 6.699], [0.296, 2.692, 1.538], [1.985, 4.795, 7.247], [1.409, 4.174, 3.813], [1.066, 0.57, 10.536], [5.584, 2.89, 2.61], [6.351, 5.634, 0.288], [5.894, 0.773, 0.557], [4.754, 8.928, 10.047], [6.339, 0.3, 3.561], [8.238, 2.539, 3.697], [6.158, 2.446, 5.437], [0.283, 1.148, 3.821], [4.099, 3.161, 7.291], [3.155, 2.676, 1.003], [10.118, 8.691, 10.38], [8.994, 7.855, 1.927], [7.36, 5.156, 5.686], [8.412, 9.735, 4.451], [0.492, 9.304, 2.327], [2.867, 2.09, 4.526], [2.204, 7.101, 3.797]], "Zn": [[6.197, 9.676, 8.835], [6.75, 9.051, 3.62], [3.45, 4.175, 8.81]]}}, "run_times": ["melt and quench on the learned potential PET-MAD-S 1.6 (with VASP's single points, to correct its pressure), 6 runs (96 to 101 atoms): 2,880 to 5,207 s each on 16 vCPUs (AMD EPYC, Intel Xeon).", "r²SCAN+rVV10 relaxation in VASP, 6 runs (96 to 101 atoms): 2,293 to 8,242 s each on 16 vCPUs (AMD EPYC, Intel Xeon).", "r²SCAN response to a field in VASP, 4 runs (98 to 101 atoms): 3,063 to 4,003 s each on 16 vCPUs (AMD EPYC).", "r²SCAN+rVV10 force constants in VASP, 4 runs (98 to 101 atoms): 1,440 to 2,113 s each on 16 vCPUs (AMD EPYC, Intel Xeon).", "r²SCAN+rVV10 elastic constants in VASP, 6 runs (96 to 101 atoms): 2,710 to 4,889 s each on 16 vCPUs (AMD EPYC, Intel Xeon).", "HSE06 levels in VASP, 4 runs (98 to 101 atoms): 279 to 460 s each on 16 vCPUs (AMD EPYC, Intel Xeon).", "r²SCAN optical spectrum in VASP, 4 runs (98 to 101 atoms): 1,378 to 2,549 s each on 16 vCPUs (AMD EPYC, Intel Xeon)."]}